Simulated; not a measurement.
{"formula": "MnGeF4", "space_group": "C2/c", "property": "refractive index and optical absorption", "method": {"name": "r²SCAN+U by independent particles, moved to HSE06's gap, without excitons, local fields, phonons or spin–orbit coupling", "program": "dft", "known_error": "We have no test on magnets, and in our tests on 54 other crystals with direct gaps over 1.2 eV, it missed the refractive index measured below the gap by 3% on average."}, "notes": ["In a magnet one shift for all transitions is crude, and those within an ion's own shell, which colour many such crystals, are missing.", "The onsets share the error of HSE06's gap. We have no test on such salts of divalent manganese, and in our tests on ten ionic halides without moments, to which it gave 4 to 6 eV, HSE06 was 1.1 to 2.6 eV narrower than the measured band gap.", "The remaining notes are on the crystal's structure and ground state.", "In our tests on five chlorides and bromides, the gap in r²SCAN with a U was up to 1.5 eV too narrow. We have tested no fluoride, whose gap may be several eV too narrow.", "r²SCAN+U can choose the wrong magnetic order, or give one to a crystal that really has none."], "values": {"refractive_index_at_long_wavelengths": 1.68, "electronic_permittivity": 2.84, "refractive_index_at_589_nm": 1.71, "refractive_index_at_589_nm_by_polarisation": {"along b": 1.7, "at 19° from c": 1.71, "at 59° from a": 1.73}, "birefringence_at_long_wavelengths": 0.023, "birefringence_at_589_nm": 0.024, "abbe_number": 35, "onset_of_direct_absorption_at_1_per_μm_eV": 4.58, "onset_above_band_gap_eV": 0.24, "onset_of_direct_absorption_at_10_per_μm_eV": 5.93, "direct_absorption_at_589_nm_per_μm": 0, "efficiency_of_an_ideal_solar_cell_0.5_μm_thick_by_direct_absorption_percent": 0.0}, "structure": {"cell": {"a": 7.267, "b": 11.093, "c": 5.315, "beta": 130.01}, "sites": [["Mn", "4e", 0, 0.0844, 0.25], ["Ge", "4e", 0, 0.6517, 0.25], ["F", "8f", 0.1376, 0.2183, 0.1112], ["F", "8f", 0.2285, 0.0334, 0.7425]], "relaxed_in": "r²SCAN+U (U = 1.7 eV on Mn)", "starting_structure": "a calculated one from the Alexandria database"}, "ground_state": {"method": "r²SCAN+U", "program": "dft", "energy_above_hull_meV_per_atom": 160, "magnetic_order": "antiferromagnetic"}, "notes_on_the_results": {"notes": ["Every transition is moved up by 1.08 eV, which makes the least direct gap 4.57 eV, as in HSE06. The band gap in HSE06 is 4.33 eV, and without phonons nothing is absorbed between the two.", "The transition across r²SCAN+U's least direct gap is weak: its Kane energy 2|p|²/m is 0.12 eV, as a mean over polarisations. Several states lie at each end, and the Kane energy is summed over those at one end. The first transition at that point whose mean Kane energy is 1 eV or more lies 2.00 eV higher.", "Some polarisation reaches 1 per μm at 4.57 eV, and at 4.80 eV all of them do, a spread of 0.24 eV. The first polarisation lies at 16° from a and the last at 10° from c, 76° apart.", "Up to 12 eV, the mean ε₂, smoothed by 0.1 eV, has a peak of 3.1 at 7.5 eV."]}, "run_times": {"this_property": ["HSE06 single point with band energies (24 atoms, 16 k-points, bands at 5 k-points, spin-polarised): 44 s on 16 vCPUs (AMD EPYC).", "r²SCAN+U single point with independent-particle optics (24 atoms, 112 k-points, 205 bands, k·p interpolation between the k-points, spin-polarised): 1.9 min on 16 vCPUs (AMD EPYC).", "r²SCAN+U single point with independent-particle optics (24 atoms, 112 k-points, 1 k-point for the optics, 58 empty bands, spin-polarised): 64 s on 16 vCPUs (AMD EPYC).", "Together these used 60 vCPU-minutes."]}}